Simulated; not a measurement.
{"formula": "CaZrFe4Si4", "space_group": "P4/mmm", "property": "magnetic moments under pressure", "method": {"name": "r²SCAN, from cells of slightly less and more volume with the shape and atoms relaxed, at 0 K", "program": "dft", "known_error": "In our tests of r²SCAN on three strongly magnetic metals, the net moment's fall with pressure was within 12% of the measured one in two of them, but three times too small in YFe₂, and in 29 crystals whose d ln m/d ln V was 1 or more, another meta-GGA found no magnetic order in half, and typically differed by a factor of two in the rest."}, "notes": ["The remaining notes are on the crystal's structure and ground state.", "r²SCAN puts the magnetic metals Cr, Fe and Co too low in energy beside many of their compounds, so one that has been made can seem unstable, most of all where that element is among its competing phases.", "r²SCAN can give a metal moments that are too large, or that the real one lacks, and can choose the wrong order."], "structure": {"cell": {"a": 3.777, "c": 10.511}, "sites": [["Ca", "1a", 0, 0, 0], ["Zr", "1d", 0.5, 0.5, 0.5], ["Fe", "4i", 0, 0.5, 0.2553], ["Si", "2g", 0, 0, 0.3902], ["Si", "2h", 0.5, 0.5, 0.1169]], "relaxed_in": "r²SCAN", "starting_structure": "a calculated one, made by putting other elements into a structure from the Materials Project or the Crystallography Open Database and relaxing it with the learned potential PET-OMat"}, "values": {"log_moment_slope_with_log_volume": 0.9, "hydrostatic_bulk_modulus_GPa": 124}, "ground_state": {"method": "r²SCAN", "program": "dft", "energy_above_hull_meV_per_atom": 32, "magnetic_order": "ferromagnetic"}, "notes_on_the_results": {"notes": ["With 2% less and more volume (steps of 0.02 in ln V), and the shape and atoms relaxed, in the same magnetic order, the pressure changes by +2.59 and −2.37 GPa, which is a bulk modulus of 124 GPa. Each 1% of volume changes a by 0.36% and c by 0.29%.", "The integral of the spin density's size, which is 1.15 μB per atom, changes by −1.87% when squeezed and by +1.74% when stretched, so d ln m/d ln V is 0.90. The net moment changes by −0.170 and +0.154 μB per formula unit."]}, "run_times": {"this_property": ["r²SCAN relaxation in a fixed cell, 7 runs (10 atoms, 588 k-points, spin-polarised): from 14 s (2 steps) to 30 s (4 steps) on 16 vCPUs (AMD EPYC), summing to 2.5 min."]}}